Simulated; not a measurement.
{"formula": "Mg2MnPd8", "space_group": "C2/m", "property": "altermagnetism and spin splitting", "method": {"name": "r²SCAN", "program": "dft", "known_error": "Its classing of a given order agreed with a second analysis for all 137 antiferromagnets in our tests, so it is as sure as the calculated order and structure."}, "notes": ["The remaining notes are on the crystal's structure and ground state.", "r²SCAN can give a metal moments that are too large, or that the real one lacks, and can choose the wrong order."], "structure": {"cell": {"a": 13.966, "b": 4.008, "c": 6.209, "beta": 106.37}, "sites": [["Mg", "4i", 0.2768, 0, 0.3475], ["Mn", "2a", 0, 0, 0], ["Pd", "4i", 0.0946, 0, 0.4544], ["Pd", "4i", 0.1782, 0, 0.9115], ["Pd", "4i", 0.3598, 0, 0.8134], ["Pd", "4i", 0.4583, 0, 0.2725]], "relaxed_in": "r²SCAN", "starting_structure": "a calculated one from the Alexandria database"}, "values": {"is_altermagnet": false, "largest_spin_moment_within_a_sphere_μB": 4.21}, "ground_state": {"method": "r²SCAN", "program": "dft", "energy_above_hull_meV_per_atom": 22, "magnetic_order": "antiferromagnetic"}, "notes_on_the_results": {"notes": ["In the calculated order, spins are parallel out to 4.01 Å, and opposed in all of the Mn–Mn pairs at 6.21 Å and in none at 7.26 Å. The real crystal's pattern can be another.", "It isn't an altermagnet, since a translation takes one spin's atoms to the other's, which makes the two spins' bands the same at every k-point. None of the orders that were searched is one."]}}